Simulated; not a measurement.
{"formula": "Li3ZnGa", "space_group": "P2_1/m", "property": "Bader charges", "method": {"name": "r²SCAN, with Bader's analysis of the density", "program": "our DFT code", "known_error": "In our tests on over 100 crystals, our DFT code's and VASP's mean charges of an element differed by 0.01 e in the median, and by about 0.3 e at most, in perchlorates, where our DFT code's match a calculation with all the electrons."}, "notes": ["A Bader charge is not an oxidation state: in a salt it's usually smaller, and in an alloy it also counts how the atoms share the space.", "Our own script averages the atoms' charges, and gives any maximum of the density on a bond between two like atoms of a non-metal or metalloid to those atoms.", "Electrons between the atoms, as in an electride, count as an atom's unless the density has a maximum there."], "structure": {"cell": {"a": 5.237, "b": 4.306, "c": 6.786, "beta": 102.9}, "sites": [["Li", "2e", 0.0564, 0.25, 0.347], ["Li", "2e", 0.2531, 0.25, 0.7586], ["Li", "2e", 0.4402, 0.25, 0.1572], ["Zn", "2e", 0.6289, 0.25, 0.559], ["Ga", "2e", 0.8576, 0.25, 0.944]], "relaxed_in": "r²SCAN", "starting_structure": "a calculated one from the Alexandria database"}, "values": {"mean_charges_e": {"Li": 0.84, "Zn": -1.18, "Ga": -1.34}, "mean_basin_volumes_Å3": {"Li": 3.8, "Zn": 30.6, "Ga": 32.5}}, "ground_state": {"method": "r²SCAN", "program": "our DFT code", "energy_above_hull_meV_per_atom": 5, "magnetic_order": "none"}, "run_times": {"this_property": ["Our DFT code, r²SCAN single point with Bader charges (10 atoms, 576 k-points): 6 s on 16 vCPUs (AMD EPYC)."]}}